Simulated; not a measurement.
{"formula": "Sr3Al2Ge3", "space_group": "Cmcm", "property": "orbital make-up of the electronic states", "method": {"name": "r²SCAN, with Löwdin's projections of the states", "program": "our DFT code", "known_error": "In our tests on 61 crystals, our DFT code and VASP agreed within 0.05 eV on a centre and 1 point on a share nine times in ten, but another choice of orbitals often changes a share by 10 to 60% of itself, and typically moves a centre by 0.1 eV, or by 0.3 for an early metal's d and 0.7 for a metal's p."}, "notes": ["Our DFT code projects the states on free atoms' orbitals, made orthogonal by Löwdin's method, and our own script averages over energy, so counts and shares are approximate.", "A shell's centre is the mean energy of the middle 80% of its filled states, over all its element's atoms, and its marks are the means around their 10% and 90% points. Its count includes its share of the bonds, so a formally empty shell has one too.", "Energies are from the Fermi level, and states are counted down to −17 eV. A shell may have gaps between its marks, so its centre is a mean and needn't be a level. Weight in a distant band can pull a mark far out, and the centre too.", "Densities of states are of both spins, and are converged to about 5%, except beside narrow peaks and in dips. Those at the Fermi level are averaged over about 0.1 eV, so beside a steep edge they take in its tail.", "The rest of the states lies in shells that aren't named, such as most elements' outer s, or in no orbital, as between the atoms. Most metals' empty p shells aren't projected on, so their neighbours' counts and shares take in part of that weight.", "The empty d shell of Sr is projected on for the shares, and not for the counts.", "The d shell of Sr is wide enough to take in part of the neighbours' states, so its weight at the Fermi level can be too high."], "structure": {"cell": {"a": 4.446, "b": 12.381, "c": 15}, "sites": [["Sr", "4c", 0, 0.1568, 0.25], ["Sr", "8f", 0, 0.4317, 0.108], ["Al", "8f", 0, 0.2626, 0.5924], ["Ge", "4c", 0, 0.8433, 0.25], ["Ge", "8f", 0, 0.1402, 0.0482]], "relaxed_in": "r²SCAN", "starting_structure": "a calculated one from the Alexandria database"}, "values": {"filled_shells": {"Al 3p": {"electrons_per_atom": 2.1, "centre_eV": -3.88, "lower_mark_eV": -8.9, "upper_mark_eV": -1.3}, "Ge 4s": {"electrons_per_atom": 1.5, "centre_eV": -8.26, "lower_mark_eV": -10.0, "upper_mark_eV": -3.6}, "Ge 4p": {"electrons_per_atom": 3.6, "centre_eV": -2.25, "lower_mark_eV": -4.9, "upper_mark_eV": -0.6}}, "states_at_the_fermi_level_per_eV_per_atom": 0.09, "mean_states_per_eV_per_atom_in_ranges_from_the_fermi_level": {"−1.5 to 0 eV": 0.4, "−0.3 to 0 eV": 0.21, "0 to 0.3 eV": 0.13, "0 to 1.5 eV": 0.4}, "shares_at_the_fermi_level_percent": {"Ge 4p": 39, "Sr 4d": 36, "Al 3p": 8, "Ge 4s": 2, "the rest": 15}, "states_at_the_fermi_level_per_eV_per_atom_of_its_element": {"Sr 4d": 0.086, "Al 3p": 0.03, "Ge 4s": 0.005, "Ge 4p": 0.095}}, "ground_state": {"method": "r²SCAN", "program": "our DFT code", "energy_above_hull_meV_per_atom": 30, "magnetic_order": "none"}, "notes_on_the_results": {"notes": ["Within 1.5 eV of the Fermi level the density of states, per eV and atom and averaged over about 0.1 eV, is highest (0.67) at the lower end of that range. Within 1.5 eV of the Fermi level it is lowest (0.083) at +0.05 eV."]}, "run_times": {"this_property": ["Our DFT code, r²SCAN single point with density of states, 2 runs (16 atoms, 243 k-points, 1,280-point k-mesh for the density of states): 69 to 73 s each on 16 vCPUs (AMD EPYC).", "Of these, the runs added for the analysis of the shells (methods run: r²SCAN) used 19 vCPU-minutes.", "Of these, the runs added for the analysis of the Fermi level (methods run: r²SCAN) used 18 vCPU-minutes.", "A calculation may also rest on runs that weren't added for it."]}}